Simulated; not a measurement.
{"material": "an amorphous solid of 10.0% Ga, 15.0% Ge, 75.0% Se by atoms", "nominal_atomic_percent": {"Ga": 10.0, "Ge": 15.0, "Se": 75.0}, "how_its_cells_were_made": "A learned potential (a NEP) cooled 6 melts of about 100 atoms (starting temperature 1200 K) at 0.7 K/ps, under 0.3 GPa, and another, PET-MAD, annealed them. VASP, in r²SCAN+rVV10 without spin, then relaxed each glass's atoms and volume at 0 K. The melts were cooled under a load, which was chosen to bring six trial glasses near their measured densities. So fast a quench leaves more disorder than a real glass has, and the composition may really crystallise or unmix.", "cell": "Number 3 of 6. One cell's values scatter about the glass's.", "atoms_in_the_cell": {"Ga": 10, "Ge": 15, "Se": 75}, "structure": {"method": "A learned potential's quench, last relaxed in r²SCAN+rVV10 by our DFT code.", "cubic_cell_side_angstrom": 14.309, "positions_angstrom": {"Ga": [[2.26, 10.52, 13.38], [4.82, 1.79, 6.06], [13.06, 6.87, 7.37], [0.86, 1.27, 10.89], [1.16, 0.68, 0.59], [6.65, 4.86, 5.94], [14.0, 7.87, 2.59], [13.8, 4.6, 10.22], [6.4, 3.04, 8.54], [11.45, 4.93, 4.11]], "Ge": [[4.03, 5.12, 1.37], [7.39, 10.81, 3.46], [9.35, 1.07, 13.51], [10.85, 7.18, 1.38], [12.35, 1.43, 13.68], [14.31, 10.18, 7.53], [1.86, 0.69, 4.02], [11.8, 3.26, 7.57], [5.52, 10.08, 6.55], [5.17, 9.18, 11.9], [6.32, 0.95, 11.57], [11.2, 11.79, 8.49], [13.4, 1.17, 5.26], [8.27, 12.43, 6.28], [2.91, 8.43, 1.4]], "Se": [[6.11, 6.98, 4.96], [12.68, 11.95, 10.4], [0.26, 8.3, 6.15], [8.16, 10.68, 14.17], [7.03, 8.22, 6.71], [0.01, 6.76, 9.35], [13.03, 4.78, 6.03], [5.37, 2.52, 3.63], [10.61, 3.08, 13.49], [3.32, 10.44, 11.22], [1.44, 3.31, 9.78], [3.19, 0.11, 5.88], [4.47, 6.97, 12.63], [14.29, 12.89, 0.6], [9.49, 10.25, 9.27], [5.38, 6.79, 9.11], [3.07, 0.59, 2.04], [7.57, 1.35, 0.78], [9.58, 6.36, 4.44], [10.49, 8.17, 9.46], [3.68, 0.05, 9.07], [5.04, 13.43, 10.77], [7.41, 4.28, 13.86], [3.49, 6.63, 10.52], [2.14, 11.27, 7.4], [11.23, 9.42, 2.12], [13.76, 2.27, 1.03], [3.87, 4.39, 3.66], [6.59, 0.96, 7.42], [1.49, 8.13, 13.73], [8.66, 7.59, 12.74], [8.22, 4.6, 7.85], [8.62, 0.47, 11.33], [10.81, 7.72, 7.19], [9.78, 13.57, 7.77], [5.15, 10.57, 4.28], [9.65, 2.92, 6.6], [12.57, 11.52, 6.6], [7.49, 14.04, 4.65], [7.76, 12.94, 2.56], [10.87, 2.86, 3.0], [6.5, 11.82, 7.78], [8.94, 5.98, 2.19], [5.67, 3.08, 10.79], [12.62, 9.07, 4.08], [13.17, 1.32, 7.65], [1.93, 7.39, 3.26], [3.52, 9.36, 7.64], [13.74, 8.94, 0.46], [7.86, 5.54, 11.93], [12.69, 5.79, 2.12], [12.88, 0.86, 11.43], [4.62, 4.02, 7.08], [5.01, 7.29, 1.34], [0.73, 12.23, 12.79], [13.88, 4.75, 12.67], [6.49, 8.72, 9.98], [7.68, 9.26, 1.67], [1.81, 4.13, 12.75], [1.75, 4.78, 0.8], [6.12, 11.04, 13.09], [5.11, 3.74, 14.12], [11.03, 1.3, 4.73], [2.31, 1.51, 12.85], [13.57, 9.82, 9.84], [9.13, 10.58, 5.1], [7.44, 3.52, 4.09], [0.0, 13.52, 4.29], [5.84, 0.36, 13.85], [1.54, 13.64, 9.67], [10.94, 7.31, 13.3], [10.98, 13.87, 0.0], [3.2, 10.74, 1.29], [11.51, 4.09, 9.71], [0.68, 2.73, 4.41]]}}, "density": {"method": "The volume that VASP's r²SCAN+rVV10 gave after the learned potential's quench.", "known_error": "It was about 4% under the measured density in 32 chalcogenide glasses and films.", "g_per_cm3": 4.37}, "thermal_conductivity": {"method": "Calculated by the harmonic theory of Allen and Feldman, in r²SCAN+rVV10 without spin, by our plane-wave PAW DFT code. That relaxed the cell's atoms again at its volume, to 0.003 eV/Å, and found its force constants by perturbation theory, at 420 eV and Γ. They were interpolated to 4×4×4 wavevectors. The long-ranged forces of the Born charges are left out in this cell, where the filled and empty levels at that k-point, which may be a defect's, lie within 0.5 eV, and the levels there are smeared by 0.05 eV. A mode's diffusivity sums its couplings to the others by the heat flux, and we gave that sum's delta function a Gaussian's standard deviation of 0.39 meV, which is four spacings of the lower half of the modes. The modes have Bose–Einstein statistics, and the structure is frozen at every temperature. Anharmonicity, the long free paths of sound waves, any electrons' heat and a film's interfaces are left out.", "known_error": "It usually reads low, and it failed its check on changes. For about 35 chalcogenide glasses and films at room temperature, it gave a median of about 0.75 of the measured value, and 0.6 to 1.15 for eight in ten. Most bulk selenides read about 0.7, as did Ge₂Sb₂Te₅, the best-measured film, while one laboratory's films and two Te-rich glasses mostly read high. It followed the changes among bulk Ge–Ga–Se glasses, but among like tellurides it did worse than assuming none. Other temperatures are unchecked, and many such glasses soften or crystallise below 600 K.", "at_300_k_w_per_m_k": 0.143, "along_x_y_and_z_at_300_k_w_per_m_k": [0.176, 0.114, 0.138], "by_temperature_w_per_m_k": {"100 K": 0.129, "150 K": 0.137, "200 K": 0.14, "250 K": 0.142, "300 K": 0.143, "400 K": 0.144, "500 K": 0.144, "600 K": 0.145}}, "run_times": ["r²SCAN+rVV10 relaxation, perturbation theory and Allen–Feldman sums in our DFT code (100 atoms): 3,368 s on 16 vCPUs (AMD EPYC)."]}